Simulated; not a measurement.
{"formula": "AgAu6Al2", "space_group": "C2/m", "property": "electric field gradients and quadrupole couplings", "method": {"name": "r²SCAN", "program": "dft", "known_error": "These runs use's own PAW data, which differ from the ground state's."}, "notes": ["The gradients are for atoms at rest. Vzz is the tensor's principal value of largest size. A coupling is the size of eQVzz/h, for the isotope's tabulated quadrupole moment Q (Stone, IAEA, INDC(NDS)-0833, 2021). A site's number counts its element's sites in the structure's order.", "Spin–orbit coupling is left out, which can move the gradients at and beside Au. In our tests it moved some heavy elements' by next to nothing, and Bi's in Bi₂Se₃ by over half."], "caution": "Some of these results are doubtful; see the notes after them.", "structure": {"cell": {"a": 12.222, "b": 4.158, "c": 8.074, "beta": 123.96}, "sites": [["Ag", "2a", 0, 0, 0], ["Au", "4i", 0.0705, 0, 0.4099], ["Au", "4i", 0.2643, 0, 0.3408], ["Au", "4i", 0.4143, 0, 0.1456], ["Al", "4i", 0.1963, 0, 0.8108]], "relaxed_in": "r²SCAN", "starting_structure": "a calculated one from the Alexandria database"}, "values": {"sites": {"Ag": {"Vzz_1e21_V_per_m2": -5.31, "asymmetry": 0.36}, "Au1": {"Vzz_1e21_V_per_m2": 10.0, "asymmetry": 0.76, "Vzz_axis": "along b", "isotope": "197Au", "quadrupole_coupling_size_MHz": 132, "highest_NQR_line_MHz": 72.2}, "Au2": {"Vzz_1e21_V_per_m2": -7.66, "asymmetry": 0.78, "Vzz_axis": "at 67° to its shortest bond (to Al)", "isotope": "197Au", "quadrupole_coupling_size_MHz": 101, "highest_NQR_line_MHz": 55.6}, "Au3": {"Vzz_1e21_V_per_m2": -11.6, "asymmetry": 0.06, "Vzz_axis": "along b", "isotope": "197Au", "quadrupole_coupling_size_MHz": 154, "highest_NQR_line_MHz": 77.0}, "Al": {"Vzz_1e21_V_per_m2": 1.21, "asymmetry": 0.08, "isotope": "27Al", "quadrupole_coupling_size_MHz": 4.27, "highest_NQR_line_MHz": 1.28}}}, "ground_state": {"method": "r²SCAN", "program": "dft", "energy_above_hull_meV_per_atom": 85, "magnetic_order": "none"}, "notes_on_the_results": {"notes": ["By Löwdin's projections in the DFT code, Au1's d orbitals hold 9.70 electrons, and dxy + dx²−y² − (dxz + dyz)/2 − dz² is −0.06, with z along the axis of Vzz; Au2's d orbitals hold 9.72 electrons, and dxy + dx²−y² − (dxz + dyz)/2 − dz² is −0.03, with z along the axis of Vzz; Au3's d orbitals hold 9.67 electrons, and dxy + dx²−y² − (dxz + dyz)/2 − dz² is +0.03, with z along the axis of Vzz. These counts move charge from anions to cations, so they compare only between sites with like neighbours, and to about 0.03 electron. A positive imbalance makes Vzz more positive, but uneven p orbitals, which aren't counted, often outweigh it.", "The gradient at Au1, Au2 and Au3 is less sure than the known error says. Those of linear gold(I) were 11 to 38% too small, and those of square-planar gold(III) up to 1.9 mm/s off, most of all where the measured one is near zero.", "At Ag and Al, a coarser mesh of k-points may change the gradient by up to a quarter, or by 0.04 × 10²¹ V/m² where it is small."]}, "run_times": {"this_property": ["r²SCAN single point with electric field gradients (9 atoms, 2,400 k-points): 69 s on 16 vCPUs (Intel Xeon).", "r²SCAN single point with electric field gradients on a coarser k-mesh as a check (9 atoms, 1,080 k-points): 58 s on 4 vCPUs (Intel Xeon).", "r²SCAN single point (9 atoms, 540 k-points): 26 s on 16 vCPUs (Intel Xeon).", "Together these used 29 vCPU-minutes."]}}